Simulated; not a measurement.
{"formula": "Na3WO4Cl", "space_group": "P4/nmm", "property": "the gap in a hybrid that is tuned to an exact condition in this crystal", "method": {"name": "an optimally tuned hybrid, starting from the crystal as relaxed in r²SCAN", "program": "Our DFT code; Quantum ESPRESSO 7.5 and the patched development version 8.0dev_s227 for the tuning; Wannier90 4.0.3", "run_in": "an optimally tuned hybrid with spin–orbit coupling", "in_general": "It is a PBE-based variant of Wing et al.'s hybrid (arXiv:2012.03278). Exact exchange has a share 1/ε∞ at long range. At short range it is tuned until removing an electron from a valence Wannier function costs its level's depth. Elements beyond Ni bring spin–orbit coupling. On 16 simple solids' measured cells, ours missed measured gaps by 0.13 eV on average, 0.4 at worst, allowing for omitted zero-point motion. Quantum ESPRESSO gives the energies, Wannier90 the function, pydefect the images' term and our DFT code the bands. Our own scripts find the share and the function's level and spread, and take spin–orbit coupling and off-mesh edges from a simpler hybrid.", "caveats": ["With r²SCAN's permittivity in place of a hybrid's, this version's gaps lay 0.1 eV under the published method's on average in 16 solids, and 0.3 eV under at most."]}, "notes": ["The crystal as relaxed in r²SCAN was calculated, with no atom moved, in a hybrid based on PBE whose share of exact exchange changes smoothly with the distance between electrons, from one value to another, and is half-way at 1.3 Å. That distance, set by a range parameter of 0.2 per bohr, is held fixed. Quantum ESPRESSO and Wannier90 tuned the share, and our DFT code gave the bands.", "None of the solids behind this hybrid's stated error has an element beyond Ba, so its error here may be larger.", "This is the gap of a rigid lattice. Zero-point motion narrows MgO's by 0.5 eV and LiF's by 1.2 (Miglio et al., arXiv:2011.12765; Engel et al., arXiv:2205.04265)."], "values": {"band_gap_by_the_optimally_tuned_hybrid_in_eV": 7.82, "excess_of_the_least_direct_gap_over_the_band_gap_by_the_optimally_tuned_hybrid_in_eV": 0.05, "tuned_share_of_exact_exchange_at_short_range_in_%": 28.1, "spread_of_the_Wannier_function_that_it's_tuned_on_in_Å²": 1.03}, "structure": {"origin_choice": 2, "cell": {"a": 7.466, "c": 5.31}, "sites": [["Na", "2c", 0.25, 0.25, 0.3536], ["Na", "4d", 0, 0, 0], ["W", "2b", 0.75, 0.25, 0.5], ["O", "8i", 0.25, 0.5593, 0.298], ["Cl", "2c", 0.25, 0.25, 0.8386]], "relaxed_in": "r²SCAN", "starting_structure": "a measured one from the Crystallography Open Database"}, "notes_on_the_results": {"notes": ["At long range the share is 39.4%, the inverse of the electronic permittivity, which by perturbation theory in r²SCAN is 2.54, the mean of the principal values 2.53, 2.53 and 2.54.", "The share at short range was tuned on a Wannier function of the topmost isolated valence bands (15 per formula unit). Of the functions nearest to O, which make up 75% of the levels near the valence top, it had the highest mean level in a first trial. Its centre is at O, and its spread is 1.03 Å².", "In exact theory, taking an electron out of the highest filled level costs just that level's depth. A solid's bands are too spread out to show whether a hybrid obeys this, so it is asked of the function. In a cell of 36 atoms, with 0.98 eV added for the hole's periodic images, taking the electron out cost within 0.01 eV of the depth at a share of 28%, and 0.33 eV less than the depth at a share of 36%. A straight line through those gives the tuned share, 28.1%. An error of a tenth in the images' term would move that by 2.3 points.", "Band gap in the tuned hybrid, with spin–orbit coupling: 7.82 eV, indirect, from Z to Γ. The least direct gap is 7.88 eV, at Γ. Without the coupling the band gap is 7.85 eV."]}, "run_times": {"this_calculation": ["Our DFT code, r²SCAN DFPT permittivity and Born charges with their ground state (18 atoms, 45 k-points, further k-points of its own for the field's response): 20 s on 16 vCPUs (Intel Xeon).", "pydefect, image-charge correction: 2 s on 4 vCPUs (Intel Xeon).", "Our DFT code, PBE-based global hybrid single point with band energies (18 atoms, 16 k-points, bands at 1 k-point): 33 s on 16 vCPUs (Intel Xeon).", "Our DFT code, range-separated hybrid single point (18 atoms, 16 k-points): 25 s on 16 vCPUs (Intel Xeon).", "Our DFT code, r²SCAN+SOC single point with band energies (18 atoms, 24 k-points, with a search for the band edges over many further k-points): 13 s on 16 vCPUs (Intel Xeon).", "Our DFT code, PBE-based global hybrid+SOC single point (18 atoms, 16 k-points): 2.5 min on 16 vCPUs (AMD EPYC)."]}}